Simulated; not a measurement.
{"formula": "Sc4RhZnGa2", "space_group": "R-3m", "property": "Bader charges", "method": {"name": "r²SCAN, with Bader's analysis of the density", "program": "our DFT code", "known_error": "In our tests on over 100 crystals, our DFT code's and VASP's mean charges of an element differed by 0.01 e in the median, and by about 0.3 e at most, in perchlorates, where our DFT code's match a calculation with all the electrons."}, "notes": ["Sites are numbered by element in the order of the structure's list, and are given only where an element's atoms differ by 0.05 e or more.", "A Bader charge is not an oxidation state: in a salt it's usually smaller, and in an alloy it also counts how the atoms share the space.", "Our own script averages the atoms' charges, and gives any maximum of the density on a bond between two like atoms of a non-metal or metalloid to those atoms.", "Electrons between the atoms, as in an electride, count as an atom's unless the density has a maximum there."], "structure": {"cell": {"a": 4.681, "c": 22.827}, "sites": [["Sc", "6c", 0, 0, 0.1221], ["Sc", "6c", 0, 0, 0.3728], ["Rh", "3a", 0, 0, 0], ["Zn", "3b", 0, 0, 0.5], ["Ga", "6c", 0, 0, 0.2479]], "relaxed_in": "r²SCAN", "starting_structure": "a calculated one from the Alexandria database"}, "values": {"mean_charges_e": {"Sc": 1.47, "Rh": -1.97, "Zn": -1.12, "Ga": -1.4}, "charges_of_unlike_sites_e": {"Sc1": 1.44, "Sc2": 1.5}, "mean_basin_volumes_Å3": {"Sc": 11.5, "Rh": 26.9, "Zn": 22.3, "Ga": 24.5}}, "ground_state": {"method": "r²SCAN", "program": "our DFT code", "energy_above_hull_meV_per_atom": 28, "magnetic_order": "none"}, "run_times": {"this_property": ["Our DFT code, r²SCAN single point with Bader charges (8 atoms, 784 k-points): 25 s on 4 vCPUs (AMD EPYC)."]}}